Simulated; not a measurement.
{"series": "Wet etching by HF, with 3 further water molecules: Ge–GeH₃, with H or GeH₃ on the centre", "what_changes": "the number of GeH₃ groups on the centre", "about": "These values are gathered from the members' own records, and the series may have further members that aren't given here. A pair of members is compared in the methods that have both. The methods disagree on it if two put it in opposite orders, each by more than any stated margin, and it's otherwise too close to tell if one is within that margin. Signs are counted likewise. A percentage is null where the mean size is within the margin. Agreement between methods doesn't show that they're right.", "quantities": [{"quantity": "the free-energy barrier at 25 °C, in kJ/mol, as the largest rise from the separate reactants, their complex or an intermediate", "methods_and_checks": ["Each cluster is a free molecule, whose name gives the bond that breaks after a dash, or as atoms 1 and 2 of its SMILES, and one step's rate isn't a film's etch rate. The functionals' values are def2-TZVPD single points by PySCF 2.15.1, in SMD water unless another continuum is named, on B3LYP-D4's structures, which a learned potential proposed, and with B3LYP-D4's vibrations. Any CCSD(T) is Psi4 1.11's DLPNO, with MP2's correction to the basis limit and ωB97M-V's solvation. The separate reactants are the cluster alone, and the etchant with its waters, each at 1 mol/L but for water, which is pure. Every method's barrier is along the path whose top is the lowest found by ωB97M-V, though it may start from a minimum beside that path, and every method's highest free energy is on that same path, which needn't be the lowest by the other methods. These calculations missed their check against measurements. ωB97M-V's barriers are 13 kJ/mol (17%) off on average for molecules in water, and order 49 of 53 clearly different pairs rightly, but its differences are about as far off as the measured ones are large. Against films' etch rates it's 27 kJ/mol (30%) off for Si, Ge and their compounds, and 44 (54%) too low for metals' oxides. It orders only 24 of 35 clear pairs of films rightly, and wrongly makes nitride faster than silica in dilute HF, and Ge slower than Si in H₂O₂."], "members": [{"member": "GeH₃–GeH₃", "note": "Direct. Its record lists a doubt.", "ωB97M-V": 156.2, "PBE0-D3(BJ)": 158.0, "r²SCAN-D4": 149.5, "LC-ωPBE-D3(BJ)": 167.4, "CCSD(T)": 171.9, "ωB97M-V in C-PCM": 165.8}, {"member": "GeH₂(GeH₃)–GeH₃", "note": "Direct.", "ωB97M-V": 159.7, "PBE0-D3(BJ)": 163.4, "r²SCAN-D4": 153.8, "LC-ωPBE-D3(BJ)": 170.1, "CCSD(T)": 179.1, "ωB97M-V in C-PCM": 172.4}, {"member": "GeH(GeH₃)₂–GeH₃", "note": "Direct.", "ωB97M-V": 164.5, "PBE0-D3(BJ)": 169.9, "r²SCAN-D4": 161.4, "LC-ωPBE-D3(BJ)": 177.0, "ωB97M-V in C-PCM": 178.5}, {"member": "Ge(GeH₃)₃–GeH₃", "note": "Direct.", "ωB97M-V": 175.0, "PBE0-D3(BJ)": 182.4, "r²SCAN-D4": 171.6, "LC-ωPBE-D3(BJ)": 188.6, "ωB97M-V in C-PCM": 193.1}], "agreement": {"margin": 4.0, "all methods": {"on_each_member's_sign": {"agree": 4, "disagree": 0}, "on_each_pair's_order": {"agree": 5, "disagree": 0, "too_close_to_tell": 1}}, "PBE0-D3(BJ) against ωB97M-V": {"on_each_member's_sign": {"agree": 4, "disagree": 0}, "on_each_pair's_order": {"agree": 5, "disagree": 0, "too_close_to_tell": 1}, "mean_difference": 4.58, "mean_absolute_difference_as_percent_of_the_mean_size": 2.8, "mean_absolute_difference_in_changes_between_members_as_percent_of_their_mean_size": 30.2}, "r²SCAN-D4 against ωB97M-V": {"on_each_member's_sign": {"agree": 4, "disagree": 0}, "on_each_pair's_order": {"agree": 5, "disagree": 0, "too_close_to_tell": 1}, "mean_difference": -4.77, "mean_absolute_difference_as_percent_of_the_mean_size": 2.9, "mean_absolute_difference_in_changes_between_members_as_percent_of_their_mean_size": 21.7}, "LC-ωPBE-D3(BJ) against ωB97M-V": {"on_each_member's_sign": {"agree": 4, "disagree": 0}, "on_each_pair's_order": {"agree": 5, "disagree": 0, "too_close_to_tell": 1}, "mean_difference": 11.9, "mean_absolute_difference_as_percent_of_the_mean_size": 7.3, "mean_absolute_difference_in_changes_between_members_as_percent_of_their_mean_size": 17.8}, "ωB97M-V in C-PCM against ωB97M-V": {"on_each_member's_sign": {"agree": 4, "disagree": 0}, "on_each_pair's_order": {"agree": 5, "disagree": 0, "too_close_to_tell": 1}, "mean_difference": 13.6, "mean_absolute_difference_as_percent_of_the_mean_size": 8.3, "mean_absolute_difference_in_changes_between_members_as_percent_of_their_mean_size": 43.8}, "CCSD(T) against ωB97M-V": {"on_each_member's_sign": {"agree": 2, "disagree": 0}, "on_each_pair's_order": {"agree": 0, "disagree": 0, "too_close_to_tell": 1}, "mean_difference": 17.6, "mean_absolute_difference_as_percent_of_the_mean_size": 11.1, "mean_absolute_difference_in_changes_between_members_as_percent_of_their_mean_size": null}}}, {"quantity": "the path's highest free energy above the separate reactants at 25 °C, in kJ/mol", "methods_and_checks": ["Each cluster is a free molecule, whose name gives the bond that breaks after a dash, or as atoms 1 and 2 of its SMILES, and one step's rate isn't a film's etch rate. The functionals' values are def2-TZVPD single points by PySCF 2.15.1, in SMD water unless another continuum is named, on B3LYP-D4's structures, which a learned potential proposed, and with B3LYP-D4's vibrations. Any CCSD(T) is Psi4 1.11's DLPNO, with MP2's correction to the basis limit and ωB97M-V's solvation. The separate reactants are the cluster alone, and the etchant with its waters, each at 1 mol/L but for water, which is pure. Every method's barrier is along the path whose top is the lowest found by ωB97M-V, though it may start from a minimum beside that path, and every method's highest free energy is on that same path, which needn't be the lowest by the other methods. These calculations missed their check against measurements. ωB97M-V's barriers are 13 kJ/mol (17%) off on average for molecules in water, and order 49 of 53 clearly different pairs rightly, but its differences are about as far off as the measured ones are large. Against films' etch rates it's 27 kJ/mol (30%) off for Si, Ge and their compounds, and 44 (54%) too low for metals' oxides. It orders only 24 of 35 clear pairs of films rightly, and wrongly makes nitride faster than silica in dilute HF, and Ge slower than Si in H₂O₂."], "members": [{"member": "GeH₃–GeH₃", "ωB97M-V": 156.2, "PBE0-D3(BJ)": 158.0, "r²SCAN-D4": 149.5, "LC-ωPBE-D3(BJ)": 167.4, "CCSD(T)": 171.9, "ωB97M-V in C-PCM": 165.8}, {"member": "GeH₂(GeH₃)–GeH₃", "ωB97M-V": 159.7, "PBE0-D3(BJ)": 163.4, "r²SCAN-D4": 153.8, "LC-ωPBE-D3(BJ)": 170.1, "CCSD(T)": 179.1, "ωB97M-V in C-PCM": 172.4}, {"member": "GeH(GeH₃)₂–GeH₃", "ωB97M-V": 164.5, "PBE0-D3(BJ)": 169.9, "r²SCAN-D4": 161.4, "LC-ωPBE-D3(BJ)": 177.0, "ωB97M-V in C-PCM": 178.5}, {"member": "Ge(GeH₃)₃–GeH₃", "ωB97M-V": 175.0, "PBE0-D3(BJ)": 182.4, "r²SCAN-D4": 171.6, "LC-ωPBE-D3(BJ)": 188.6, "ωB97M-V in C-PCM": 193.1}], "agreement": {"margin": 4.0, "all methods": {"on_each_member's_sign": {"agree": 4, "disagree": 0}, "on_each_pair's_order": {"agree": 5, "disagree": 0, "too_close_to_tell": 1}}, "PBE0-D3(BJ) against ωB97M-V": {"on_each_member's_sign": {"agree": 4, "disagree": 0}, "on_each_pair's_order": {"agree": 5, "disagree": 0, "too_close_to_tell": 1}, "mean_difference": 4.58, "mean_absolute_difference_as_percent_of_the_mean_size": 2.8, "mean_absolute_difference_in_changes_between_members_as_percent_of_their_mean_size": 30.2}, "r²SCAN-D4 against ωB97M-V": {"on_each_member's_sign": {"agree": 4, "disagree": 0}, "on_each_pair's_order": {"agree": 5, "disagree": 0, "too_close_to_tell": 1}, "mean_difference": -4.77, "mean_absolute_difference_as_percent_of_the_mean_size": 2.9, "mean_absolute_difference_in_changes_between_members_as_percent_of_their_mean_size": 21.7}, "LC-ωPBE-D3(BJ) against ωB97M-V": {"on_each_member's_sign": {"agree": 4, "disagree": 0}, "on_each_pair's_order": {"agree": 5, "disagree": 0, "too_close_to_tell": 1}, "mean_difference": 11.9, "mean_absolute_difference_as_percent_of_the_mean_size": 7.3, "mean_absolute_difference_in_changes_between_members_as_percent_of_their_mean_size": 17.8}, "ωB97M-V in C-PCM against ωB97M-V": {"on_each_member's_sign": {"agree": 4, "disagree": 0}, "on_each_pair's_order": {"agree": 5, "disagree": 0, "too_close_to_tell": 1}, "mean_difference": 13.6, "mean_absolute_difference_as_percent_of_the_mean_size": 8.3, "mean_absolute_difference_in_changes_between_members_as_percent_of_their_mean_size": 43.8}, "CCSD(T) against ωB97M-V": {"on_each_member's_sign": {"agree": 2, "disagree": 0}, "on_each_pair's_order": {"agree": 0, "disagree": 0, "too_close_to_tell": 1}, "mean_difference": 17.6, "mean_absolute_difference_as_percent_of_the_mean_size": 11.1, "mean_absolute_difference_in_changes_between_members_as_percent_of_their_mean_size": null}}}, {"quantity": "the free energy of the whole reaction with the neutral reagent, between separate molecules with no explicit water at 25 °C, in kJ/mol", "methods_and_checks": ["Each cluster is a free molecule, whose name gives the bond that breaks after a dash, or as atoms 1 and 2 of its SMILES, and one step's rate isn't a film's etch rate. The functionals' values are def2-TZVPD single points by PySCF 2.15.1, in SMD water unless another continuum is named, on B3LYP-D4's structures, which a learned potential proposed, and with B3LYP-D4's vibrations. Any CCSD(T) is Psi4 1.11's DLPNO, with MP2's correction to the basis limit and ωB97M-V's solvation. The separate reactants are the cluster alone, and the etchant with its waters, each at 1 mol/L but for water, which is pure.", "Against eight measured equilibria, ωB97M-V's net reactions are 28 kJ/mol (109%) too favourable for the four in which HF replaces a borate's OH, and 6 (47%) off on average for the rest.", "Against the NBS tables (Wagman et al., J. Phys. Chem. Ref. Data 11, Suppl. 2, 1982), ωB97M-V in SMD hydrates a lone HF 14 kJ/mol (43%) too weakly, and a water 4 kJ/mol (16%) too strongly, which by itself makes the side with HF too high."], "members": [{"member": "GeH₃–GeH₃", "ωB97M-V": -28.0, "PBE0-D3(BJ)": -13.9, "r²SCAN-D4": -25.4, "LC-ωPBE-D3(BJ)": -24.0, "CCSD(T)": -18.4, "ωB97M-V in C-PCM": -23.3}, {"member": "GeH₂(GeH₃)–GeH₃", "ωB97M-V": -25.9, "PBE0-D3(BJ)": -11.1, "r²SCAN-D4": -23.6, "LC-ωPBE-D3(BJ)": -20.6, "CCSD(T)": -14.6, "ωB97M-V in C-PCM": -20.6}, {"member": "GeH(GeH₃)₂–GeH₃", "ωB97M-V": -18.9, "PBE0-D3(BJ)": -3.6, "r²SCAN-D4": -17.3, "LC-ωPBE-D3(BJ)": -12.0, "CCSD(T)": -6.6, "ωB97M-V in C-PCM": -13.5}, {"member": "Ge(GeH₃)₃–GeH₃", "ωB97M-V": -11.3, "PBE0-D3(BJ)": 4.4, "r²SCAN-D4": -10.9, "LC-ωPBE-D3(BJ)": -2.8, "ωB97M-V in C-PCM": -5.8}], "agreement": {"margin": 4.0, "all methods": {"on_each_member's_sign": {"agree": 2, "disagree": 1, "too_close_to_tell": 1}, "on_each_pair's_order": {"agree": 5, "disagree": 0, "too_close_to_tell": 1}}, "PBE0-D3(BJ) against ωB97M-V": {"on_each_member's_sign": {"agree": 2, "disagree": 1, "too_close_to_tell": 1}, "on_each_pair's_order": {"agree": 5, "disagree": 0, "too_close_to_tell": 1}, "mean_difference": 15.0, "mean_absolute_difference_as_percent_of_the_mean_size": 71.2, "mean_absolute_difference_in_changes_between_members_as_percent_of_their_mean_size": 9.3}, "r²SCAN-D4 against ωB97M-V": {"on_each_member's_sign": {"agree": 4, "disagree": 0}, "on_each_pair's_order": {"agree": 5, "disagree": 0, "too_close_to_tell": 1}, "mean_difference": 1.72, "mean_absolute_difference_as_percent_of_the_mean_size": 8.2, "mean_absolute_difference_in_changes_between_members_as_percent_of_their_mean_size": 12.8}, "LC-ωPBE-D3(BJ) against ωB97M-V": {"on_each_member's_sign": {"agree": 3, "disagree": 0, "too_close_to_tell": 1}, "on_each_pair's_order": {"agree": 5, "disagree": 0, "too_close_to_tell": 1}, "mean_difference": 6.17, "mean_absolute_difference_as_percent_of_the_mean_size": 29.4, "mean_absolute_difference_in_changes_between_members_as_percent_of_their_mean_size": 26.4}, "ωB97M-V in C-PCM against ωB97M-V": {"on_each_member's_sign": {"agree": 4, "disagree": 0}, "on_each_pair's_order": {"agree": 5, "disagree": 0, "too_close_to_tell": 1}, "mean_difference": 5.22, "mean_absolute_difference_as_percent_of_the_mean_size": 24.9, "mean_absolute_difference_in_changes_between_members_as_percent_of_their_mean_size": 4.4}, "CCSD(T) against ωB97M-V": {"on_each_member's_sign": {"agree": 3, "disagree": 0}, "on_each_pair's_order": {"agree": 2, "disagree": 0, "too_close_to_tell": 1}, "mean_difference": 11.1, "mean_absolute_difference_as_percent_of_the_mean_size": 45.6, "mean_absolute_difference_in_changes_between_members_as_percent_of_their_mean_size": 29.7}}}]}